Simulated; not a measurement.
{"formula": "Sr2Pt3O8", "space_group": "C2/m", "property": "large polarons", "method": {"name": "r²SCAN, by Fröhlich's model and Feynman's solution of it, from the band masses, the Born charges and the vibrations at Γ", "program": "dft", "known_error": "In our tests on six simple semiconductors and halides, the electrons' coupling lay within 20% of the value that follows from measurements in five (listed by Devreese, arXiv:cond-mat/0004497) and was half of it in CuCl (whose measured phonon we took from memory), and holes, edges of d or f bands and compounds of Pb, Bi or Po weren't tested."}, "notes": ["Spin–orbit coupling is left out. Where an edge is made of the levels of Pt, other than s levels, it can change that carrier's mass severalfold, and the other values change with the mass.", "Masses are in electron masses, at the polar phonons' energy from each band edge, and α is the Fröhlich coupling. The model leaves out short-range forces, which can trap a carrier whatever its α.", "Here k is in the reciprocal vectors of the cell that is given.", "The remaining notes are on the crystal's structure and ground state.", "In our tests on compounds of Rh, Ir, Pd, Pt or Au with oxygen or a halogen, the gap in r²SCAN was typically 30 to 50% narrower than HSE06's, which may itself be too wide."], "caution": "Some of these results are doubtful; see the notes after them.", "structure": {"cell": {"a": 11.575, "b": 6.306, "c": 5.37, "beta": 110.24}, "sites": [["Sr", "4i", 0.2802, 0, 0.8361], ["Pt", "2a", 0, 0, 0], ["Pt", "4h", 0, 0.2529, 0.5], ["O", "4i", 0.091, 0, 0.4016], ["O", "4i", 0.4031, 0, 0.5545], ["O", "8j", 0.1007, 0.2217, 0.8909]], "relaxed_in": "r²SCAN", "starting_structure": "a calculated one from the Alexandria database"}, "values": {"electron_frohlich_coupling": 2.3, "electron_polaron_binding_meV": 115, "electron_polaron_mass_m_e": 3.6, "hole_frohlich_coupling": 3.18, "hole_polaron_binding_meV": 164, "hole_polaron_mass_m_e": 8.2, "mean_longitudinal_polar_phonon_meV": 49}, "ground_state": {"method": "r²SCAN", "program": "dft", "energy_above_hull_meV_per_atom": 0, "magnetic_order": "none"}, "notes_on_the_results": {"notes": ["ε∞ is 5.14 and ε₀ is 8.94, and 1/ε∞ − 1/ε₀, as a mean over directions, is 0.0854. The longitudinal polar modes that screen most lie between 19 and 80 meV. One mean stands for them only roughly.", "Electrons, at a point near k = (0, 0.38, 0.5): the conductivity mass is 2.1, and α uses ⟨√m⟩² = 2.3. Summed over the polar modes, α is 2.30, and with a mean phonon of 48 meV the length √(ħ/2mω) is 5.9 Å. The polaron is bound by 115 meV, and its mass is 3.6. With the band's anisotropy, the coupling adds to the polaron's mass, to first order, as α = 2.58 would in a round band. By direction and band, the masses run from about 1.1 to 5.8 or more, so one mass stands for them only roughly. So heavy a carrier, with so short a length, may really be a small polaron, which this model doesn't describe.", "Holes, at the zone-boundary point k = (0, 0, 0.5): the conductivity mass is 3.6, and α uses ⟨√m⟩² = 4.8. Summed over the polar modes, α is 3.18, and with a mean phonon of 49 meV the length √(ħ/2mω) is 4.0 Å. The polaron is bound by 164 meV, and its mass is 8.2. With the band's anisotropy, the coupling adds to the polaron's mass, to first order, as α = 3.93 would in a round band. By direction and band, the masses run from about 1.9 to 8.3 or more, so one mass stands for them only roughly. So heavy a carrier, with so short a length, may really be a small polaron, which this model doesn't describe. The band is no ellipsoid, and by a rough estimate its warping could change the polaron's mass by a tenth to a fifth.", "Each band within 0.12 eV of an edge is calculated out to 0.4 Å⁻¹ from it, and interpolated smoothly between the calculated directions. The conductivity mass is from the carriers' mean squared speed in those bands, by Boltzmann's weights. Their kT is set to two fifths of the phonons' energy, so that a parabolic band's current would be carried at that energy.", "For the coupling and the range of masses, a band is taken as a parabola in each direction, which understates α and the polaron's mass where it flattens further out. Where it doesn't reach the phonons' energy, the parabola is fitted where it comes nearest to that, and is rough. In the coupling, a split-off band counts by its Boltzmann factor at 300 K, or is left out if it's over 0.04 eV away and flat in some direction. A polaron's mass is the conductivity mass times the factor that Feynman's whole solution gives for the ellipsoid that best fits its band.", "With so narrow a calculated gap, ε∞ and a light band's mass can be far off, and the polarons' values with them."]}, "run_times": {"this_property": ["r²SCAN DFPT Γ-point phonons, permittivity and Born charges with their ground state (13 atoms, 105 k-points, further k-points of its own for the field's response): 43 s on 16 vCPUs (Intel Xeon).", "r²SCAN single point with band energies, 2 runs (13 atoms, 60 k-points): 8 s (bands at 196 k-points) and 8 s (bands at 105 k-points) on 16 vCPUs (Intel Xeon).", "Together these used 16 vCPU-minutes."]}}